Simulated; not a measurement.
{"material": "amorphous SiO₂/largely crystalline HfO₂ with an oxide layer of 75% Be and 25% Ga", "family": "dipole layers between amorphous silica and largely crystalline hafnia", "design": {"dopant": "Ga", "codopant": "Be", "share": 75}, "added_cations_1e14_per_cm2": {"Be": 5.44, "Ga": 1.81}, "method": "Learned potentials made this structure. NEP89 quenched the two films, and PET-MAD relaxed them, and then, with every mass set to 25 u, melted the middle of the stack at 5000 K, held it at 3200 K for 4.5 ps, cooled it to 1400 K in 9 ps and then to 100 K, and relaxed it. r²SCAN at 500 eV (PAW, Γ point, dipole correction) then relaxed it for up to 12 steps, towards 0.12 eV/Å. Atoms tagged 0 stayed where the potentials put them, and those tagged 2 moved as one body. The undoped stacks' and crystalline oxides' values were calculated beforehand in the DFT code, with the same PAW files. A threshold shift is the vacuum step of a blank, which is the same stack with a layer of HfO₂, less this stack's.", "check_against_measurements": "This method missed its check: for six elements, differences between mean shifts were 0.32 V off, where 0.25 was allowed and predicting no change gives 0.44. That supports a large change's direction, and not its size. The other quantities are unchecked. No measured shift was compared for Be. No measured shift was compared for Ga.", "limits": "There is no silicon channel, gate metal or fixed charge, and the layer was put at the interface by hand. The potentials have no explicit long-range electrostatics. PET-MAD's energies favour large dipoles more than r²SCAN's do, so it probably exaggerates differences between layers. The slab's free faces can set its gap. The melt's height is fixed by an assumed volume for each oxide, which the added thickness mostly repeats.", "note": "This is one small glass. Its step scatters from glass to glass by 0.6 to 1.2 V, depending on the layer, so only the mean of many is a prediction. A state's shares are as the DFT code divides it among the atoms, and another division would give other shares.", "zero_of_the_shifts": "The blank only adds HfO₂ to HfO₂, which should shift nothing, yet its vacuum step lies 0.26 ± 0.05 V from that of the stack with no layer, for an unknown cause. So the zero of these shifts is unsure by about that much, and those from the blank were mostly more negative than the measured ones.", "threshold_shift_of_all_cells_V": {"mean": 0.144, "standard_error": 0.078, "cells": 127, "mean_from_the_stack_with_no_layer": 0.412}, "r2SCAN": {"vacuum_step_hafnia_less_silica_eV": -0.615, "slab_gap_eV": 4.115, "highest_filled_state_shares": {"Si": 0.0, "O": 0.95, "Hf": 0.05, "Be": 0.0, "Ga": 0.0}, "lowest_empty_state_shares": {"Si": 0.1, "O": 0.57, "Hf": 0.11, "Be": 0.02, "Ga": 0.2}, "threshold_shift_V": -1.407, "largest_force_left_eV_per_angstrom": 0.104, "dopants": {"Be": {"effective_coordination_number": 3.06, "oxygen_bond_angstrom": 1.561, "share_of_its_oxygens_on_Si": 0.31, "share_of_its_oxygens_on_Hf": 0.75}, "Ga": {"effective_coordination_number": 3.84, "oxygen_bond_angstrom": 1.84, "share_of_its_oxygens_on_Si": 0.43, "share_of_its_oxygens_on_Hf": 0.57}}, "Si_O_Si_bridges": 44, "oxygens_on_one_Si": 8, "O_O_bonds": 0}, "structure_from_the_learned_potentials": {"cell_angstrom": [10.5, 10.5, 28.0], "elements": "Si O Si O Si O Si Si O O O Si O Si O O O Si O O O O Si O Si O O O O Si O O O O O O Si Si Si Si Si O O O O O Si O O O O O O O O O Si O O O Si Si O O O Si O Si O O Si Si O O Hf Hf O O Hf O Hf O O O O Hf Hf O Hf O Hf O O Hf O O O O O Hf O Hf O O O O Hf O O O O Hf O O Hf O O Hf Hf O O Hf O Hf Hf O Hf O O O Hf O O O Hf O O O O O O Hf Hf O Be O O O O O O Be O Be O Be O Ga Be Be Ga", "tags": "01010000111111011111110110011001001011101000011110000010000101001101001012122112212112211222111221112121111122121111221112221212122122122212122211111111111111111", "positions_angstrom": [[3.743, 9.258, 7.312], [2.136, 4.738, 11.872], [0.996, 9.025, 6.471], [3.709, 1.397, 10.658], [5.669, 6.847, 7.478], [3.729, 0.395, 7.526], [1.188, 6.043, 6.151], [9.689, 3.949, 5.92], [8.728, 9.175, 12.798], [0.664, 2.59, 11.351], [9.348, 3.92, 12.667], [8.697, 1.234, 9.359], [1.185, 7.672, 10.402], [1.422, 3.879, 10.712], [6.398, 7.084, 8.904], [6.643, 0.129, 12.316], [3.63, 4.98, 13.928], [5.798, 4.798, 11.575], [0.242, 4.714, 10.003], [8.664, 10.493, 10.438], [4.67, 5.992, 11.749], [2.525, 2.727, 14.572], [3.985, 4.706, 6.273], [9.385, 3.172, 17.07], [5.219, 10.468, 13.123], [5.349, 4.508, 5.347], [6.988, 3.467, 7.181], [8.785, 2.536, 10.341], [4.112, 9.847, 12.072], [10.188, 5.199, 8.586], [9.614, 4.097, 7.547], [2.138, 0.902, 12.717], [8.946, 6.193, 8.87], [3.477, 3.138, 6.511], [0.849, 9.146, 12.614], [4.702, 2.614, 8.593], [3.291, 5.727, 12.563], [8.569, 7.581, 12.498], [3.976, 2.795, 9.978], [4.295, 1.884, 7.208], [9.591, 2.661, 11.744], [2.595, 9.152, 6.163], [4.532, 5.652, 7.523], [8.241, 4.316, 5.215], [0.747, 9.041, 8.082], [2.544, 3.493, 9.642], [1.076, 7.695, 12.04], [8.084, 7.527, 10.959], [10.151, 6.846, 12.567], [8.18, 1.117, 6.176], [0.695, 7.567, 5.804], [9.844, 1.242, 8.186], [0.072, 10.287, 5.983], [0.232, 5.026, 5.334], [1.911, 10.122, 10.338], [2.716, 5.594, 5.748], [6.854, 4.629, 6.029], [5.634, 1.477, 6.396], [7.288, 1.22, 8.587], [4.94, 3.63, 10.9], [9.772, 1.103, 6.534], [8.207, 10.482, 11.998], [5.046, 8.304, 6.976], [3.22, 8.6, 8.705], [7.021, 5.218, 10.597], [7.623, 6.486, 9.79], [6.85, 6.189, 6.539], [1.742, 8.837, 9.373], [0.929, 5.877, 7.762], [10.278, 2.436, 5.736], [2.907, 0.264, 11.445], [7.044, 1.832, 7.091], [6.286, 4.76, 15.652], [3.076, 3.042, 20.773], [1.02, 10.282, 14.228], [1.827, 6.534, 22.359], [5.93, 4.788, 22.783], [9.994, 6.673, 17.243], [3.099, 9.974, 18.605], [0.681, 4.785, 22.785], [1.828, 3.036, 22.359], [4.369, 1.007, 19.013], [8.325, 3.036, 20.773], [7.121, 5.025, 18.338], [9.225, 1.35, 18.97], [9.739, 8.284, 21.255], [7.077, 3.036, 22.36], [4.345, 3.079, 16.295], [5.341, 4.403, 17.495], [0.683, 8.285, 22.779], [4.49, 8.288, 21.255], [5.604, 10.038, 20.969], [7.406, 2.101, 14.726], [5.779, 3.122, 14.51], [9.392, 10.023, 17.106], [0.683, 1.287, 22.782], [8.324, 6.539, 20.772], [6.389, 2.59, 18.09], [4.267, 4.802, 19.14], [5.703, 8.289, 17.49], [3.124, 4.79, 22.731], [8.405, 6.611, 18.561], [0.353, 6.533, 20.969], [2.811, 0.225, 14.978], [7.078, 8.172, 18.964], [4.378, 8.314, 19.138], [8.194, 9.942, 18.706], [9.582, 8.37, 19.121], [0.355, 3.037, 20.969], [3.074, 10.036, 20.771], [6.476, 10.389, 17.8], [9.74, 4.784, 21.256], [0.834, 8.773, 15.444], [9.531, 4.844, 19.122], [10.457, 1.41, 17.112], [1.354, 0.125, 17.835], [8.374, 1.29, 22.731], [1.826, 10.035, 22.356], [0.332, 8.534, 17.331], [1.418, 2.837, 16.876], [4.688, 6.498, 17.254], [9.74, 1.287, 21.255], [5.932, 1.286, 22.784], [7.076, 6.537, 22.358], [8.208, 3.283, 18.694], [3.125, 8.286, 22.73], [3.158, 6.479, 18.623], [3.124, 1.288, 22.724], [2.4, 7.077, 12.709], [8.371, 4.788, 22.728], [4.49, 4.788, 21.256], [9.141, 5.253, 15.274], [8.375, 8.287, 22.731], [8.324, 10.038, 20.774], [0.275, 4.752, 16.693], [5.604, 3.037, 20.97], [3.075, 6.537, 20.772], [5.933, 8.289, 22.782], [1.886, 5.472, 17.555], [0.351, 10.036, 20.969], [1.939, 8.164, 18.449], [4.492, 1.286, 21.253], [7.078, 10.037, 22.36], [5.604, 6.539, 20.968], [5.682, 1.192, 18.214], [9.042, 1.313, 12.656], [10.125, 1.129, 15.039], [4.096, 9.464, 16.878], [7.326, 7.28, 16.652], [4.717, 1.502, 13.553], [6.324, 4.182, 12.949], [2.375, 4.191, 14.307], [1.046, 4.879, 14.748], [2.798, 2.769, 16.096], [5.224, 9.605, 14.477], [3.101, 1.472, 13.908], [7.694, 6.804, 13.555], [7.508, 6.088, 15.261], [8.775, 1.626, 14.366], [4.026, 9.881, 15.408], [10.056, 5.202, 13.716]]}, "structure_after_r2SCAN": {"cell_angstrom": [10.5, 10.5, 28.0], "elements": "Si O Si O Si O Si Si O O O Si O Si O O O Si O O O O Si O Si O O O O Si O O O O O O Si Si Si Si Si O O O O O Si O O O O O O O O O Si O O O Si Si O O O Si O Si O O Si Si O O Hf Hf O O Hf O Hf O O O O Hf Hf O Hf O Hf O O Hf O O O O O Hf O Hf O O O O Hf O O O O Hf O O Hf O O Hf Hf O O Hf O Hf Hf O Hf O O O Hf O O O Hf O O O O O O Hf Hf O Be O O O O O O Be O Be O Be O Ga Be Be Ga", "tags": "01010000111111011111110110011001001011101000011110000010000101001101001012122112212112211222111221112121111122121111221112221212122122122212122211111111111111111", "positions_angstrom": [[3.743, 9.258, 7.312], [2.172, 4.799, 11.855], [0.996, 9.025, 6.471], [3.802, 1.375, 10.643], [5.669, 6.847, 7.478], [3.729, 0.395, 7.526], [1.188, 6.043, 6.151], [9.689, 3.949, 5.92], [8.752, 9.183, 12.778], [0.692, 2.626, 11.399], [9.354, 3.97, 12.642], [8.702, 1.244, 9.36], [1.166, 7.719, 10.395], [1.445, 3.904, 10.731], [6.398, 7.084, 8.904], [6.693, 0.162, 12.238], [3.691, 5.098, 13.908], [5.814, 4.814, 11.564], [0.26, 4.71, 9.994], [8.713, 10.499, 10.422], [4.711, 6.034, 11.701], [2.7, 2.798, 14.542], [3.985, 4.706, 6.273], [9.546, 3.22, 17.038], [5.297, 10.494, 13.086], [5.349, 4.508, 5.347], [6.988, 3.467, 7.181], [8.812, 2.546, 10.338], [4.166, 9.845, 12.07], [10.188, 5.199, 8.586], [9.614, 4.097, 7.547], [2.23, 0.946, 12.707], [8.946, 6.193, 8.87], [3.477, 3.138, 6.511], [0.876, 9.205, 12.609], [4.702, 2.614, 8.593], [3.334, 5.803, 12.532], [8.608, 7.588, 12.48], [3.995, 2.792, 9.986], [4.295, 1.884, 7.208], [9.61, 2.688, 11.747], [2.595, 9.152, 6.163], [4.532, 5.652, 7.523], [8.241, 4.316, 5.215], [0.747, 9.041, 8.082], [2.549, 3.459, 9.666], [1.092, 7.753, 12.033], [8.103, 7.526, 10.948], [10.196, 6.877, 12.552], [8.18, 1.117, 6.176], [0.695, 7.567, 5.804], [9.844, 1.242, 8.186], [0.072, 10.287, 5.983], [0.232, 5.026, 5.334], [1.955, 10.152, 10.331], [2.716, 5.594, 5.748], [6.854, 4.629, 6.029], [5.634, 1.477, 6.396], [7.288, 1.22, 8.587], [4.94, 3.656, 10.892], [9.772, 1.103, 6.534], [8.26, 10.497, 11.983], [5.046, 8.304, 6.976], [3.22, 8.6, 8.705], [7.04, 5.205, 10.577], [7.628, 6.485, 9.788], [6.85, 6.189, 6.539], [1.748, 8.864, 9.375], [0.929, 5.877, 7.762], [10.278, 2.436, 5.736], [2.972, 0.273, 11.44], [7.044, 1.832, 7.091], [6.414, 4.782, 15.626], [3.284, 3.121, 20.742], [1.146, 10.327, 14.229], [2.035, 6.612, 22.329], [6.138, 4.867, 22.752], [10.162, 6.748, 17.21], [3.285, 10.047, 18.586], [0.889, 4.863, 22.755], [2.036, 3.115, 22.328], [4.564, 1.074, 18.977], [8.533, 3.114, 20.743], [7.307, 5.085, 18.302], [9.43, 1.416, 18.948], [9.947, 8.363, 21.224], [7.285, 3.115, 22.329], [4.51, 3.094, 16.288], [5.518, 4.443, 17.486], [0.891, 8.363, 22.749], [4.698, 8.367, 21.224], [5.812, 10.116, 20.939], [7.52, 2.11, 14.714], [5.894, 3.127, 14.515], [9.57, 10.08, 17.083], [0.891, 1.365, 22.752], [8.532, 6.618, 20.742], [6.578, 2.65, 18.08], [4.458, 4.876, 19.114], [5.878, 8.355, 17.462], [3.332, 4.868, 22.701], [8.582, 6.679, 18.529], [0.561, 6.611, 20.939], [2.948, 0.285, 14.966], [7.264, 8.244, 18.929], [4.57, 8.384, 19.107], [8.374, 10.01, 18.683], [9.768, 8.443, 19.091], [0.563, 3.115, 20.938], [3.282, 10.114, 20.741], [6.665, 10.459, 17.765], [9.948, 4.863, 21.226], [1.007, 8.814, 15.424], [9.727, 4.912, 19.071], [10.627, 1.466, 17.104], [1.54, 0.179, 17.801], [8.582, 1.368, 22.7], [2.034, 10.113, 22.326], [0.52, 8.6, 17.318], [1.584, 2.889, 16.847], [4.858, 6.559, 17.229], [9.948, 1.366, 21.225], [6.14, 1.365, 22.754], [7.284, 6.616, 22.328], [8.395, 3.349, 18.672], [3.333, 8.365, 22.699], [3.339, 6.544, 18.587], [3.332, 1.367, 22.694], [2.446, 7.153, 12.652], [8.579, 4.866, 22.697], [4.698, 4.866, 21.225], [9.248, 5.295, 15.283], [8.583, 8.366, 22.701], [8.532, 10.117, 20.743], [0.423, 4.816, 16.699], [5.812, 3.116, 20.94], [3.283, 6.616, 20.742], [6.141, 8.368, 22.751], [2.062, 5.538, 17.515], [0.559, 10.114, 20.939], [2.13, 8.231, 18.426], [4.7, 1.365, 21.223], [7.286, 10.116, 22.33], [5.812, 6.617, 20.937], [5.863, 1.255, 18.164], [9.096, 1.324, 12.647], [10.255, 1.165, 15.02], [4.274, 9.541, 16.858], [7.481, 7.336, 16.619], [4.818, 1.534, 13.508], [6.346, 4.19, 12.928], [2.48, 4.254, 14.293], [1.134, 4.896, 14.723], [2.959, 2.806, 16.077], [5.351, 9.649, 14.445], [3.221, 1.518, 13.892], [7.742, 6.803, 13.533], [7.617, 6.124, 15.253], [8.892, 1.627, 14.369], [4.172, 9.948, 15.394], [10.127, 5.201, 13.713]]}, "run_times": ["melt and quench of 2 cells with the learned potential PET-MAD, 64 runs (161 atoms): 1,880 to 5,848 s each on 4 vCPUs (AMD EPYC, Intel Xeon).", "r²SCAN relaxation, 127 runs (161 atoms): 128 to 845 s each on 16 vCPUs (AMD EPYC, Intel Xeon).", "HSE06 single point, 4 runs (161 atoms): 317 to 617 s each on 16 vCPUs (AMD EPYC)."]}